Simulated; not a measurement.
{"material": "amorphous Si₀.₈Hf₀.₂O₂ on 4H-SiC", "family": "amorphous insulators on GaN and silicon carbide", "design": {"channel": "4H-SiC", "host": "Si", "guest": "Hf", "share": 0.2, "nitrogen": 0}, "what": "one periodic stack of amorphous Si₀.₈Hf₀.₂O₂ and 4H-SiC(0001), with two interfaces", "formula": "Hf7C120H24O82Si148", "method": "Quenched from the melt with the learned potential PET-MAD, and partly relaxed in r²SCAN with the channel's inner planes held. The barriers use this stack's line-up, HSE06 edges for the channel, and dielectric-dependent PBE0 edges for the vibrating glass. The channel is two mirrored halves, whose backs are capped with hydrogen and face each other across a gap.", "check_against_measurements": {"summary": "Barriers for holes were compared with 18 photoemission values from three groups, mostly of simple oxides on GaN. A change of insulator within one group's values was 0.63 eV off, against 1.03 eV for predicting no change, but among the metal oxides alone it was hardly better than predicting no change. Barriers for electrons failed the same check (1.6 eV off, no better than no change), and oxynitrides, the interface's own dipole and the other properties are unchecked.", "properties": {"barrier for holes": {"bar": "missed, with an error in a change of 0.63 eV, where 0.5 was allowed and predicting no change gives 1.03", "least_change_taken_as_resolved": "0.65 eV"}}, "failed": {"barrier for electrons": "an error in a change of 1.63 eV, against a bar of 0.50 and 1.60 for predicting no change"}}, "known_limit": "Against 12 measured cases on GaN and SiC, ten of this method's conduction edges were within about 0.8 eV, as often high as low. MgO's was about 3 eV too low, and that of an oxide of Al and Ti 1.5 eV too high. So a change in the barrier for electrons between insulators was no better than predicting none.", "caveats": ["By our own rule, a cell is partly crystallised if its cations' strongest Bragg peak is over half a perfect crystal's. Glassy ones have 0.15 to 0.4 of it, and some lie between.", "The hybrid's gaps of these glasses can miss those of real films by about 2 eV either way. Silica's is 9.9 eV against a measured 8.9 (Afanas'ev and Stesmans, 2000), and MgO's barriers on GaN are 2.3 eV for holes and 0.1 for electrons, against a measured 1.2 and 2.8 (Supardan and colleagues, 2019)."], "against_photoemission": "This very pair wasn't compared. In the check's SiO₂ on 4H-SiC, the insulator's conduction edge over the channel's valence edge is 0.13 eV above one group's measured value, and the barrier for holes is 0.88 eV above one group's measured value. This design may miss by another amount.", "quench_ps": 13.8, "partly_crystallised": false, "strongest_bragg_peak_of_the_cations": 0.222, "barriers_ev": {"electrons": 3.293, "holes": 2.525}, "r2scan_gap_at_one_k_point_ev": 0.169, "largest_force_left_ev_angstrom": 0.088, "structure_from_learned_potential": {"lattice_angstrom": [[9.228, 5.328, 0.0], [-9.228, 5.328, 0.0], [0.0, 0.0, 46.467]], "sites_fractional": [["Si", 0.9922, 0.4959, 0.591], ["Si", 0.1648, 0.8399, 0.5882], ["Si", 0.99, 0.9962, 0.5895], ["Si", 0.16, 0.333, 0.59], ["Si", 0.3301, 0.6675, 0.5823], ["Si", 0.3284, 0.1692, 0.5877], ["Si", 0.5057, 0.509, 0.5907], ["Si", 0.6605, 0.8343, 0.5885], ["Si", 0.4896, 0.9994, 0.5899], ["Si", 0.6653, 0.336, 0.5903], ["Si", 0.841, 0.673, 0.5897], ["Si", 0.826, 0.1713, 0.5909], ["C", 0.1612, 0.6659, 0.5776], ["C", 0.3302, 0.0032, 0.5747], ["C", 0.1589, 0.1665, 0.5764], ["C", 0.3327, 0.5004, 0.5771], ["C", 0.495, 0.8356, 0.5751], ["C", 0.4995, 0.3389, 0.5772], ["C", 0.6707, 0.6716, 0.5762], ["C", 0.8267, 0.0039, 0.5769], ["C", 0.6587, 0.1656, 0.5767], ["C", 0.832, 0.5023, 0.5763], ["C", 0.0001, 0.8373, 0.5747], ["C", 0.9957, 0.334, 0.5763], ["Si", 0.1647, 0.6659, 0.5351], ["Si", 0.3331, 0.001, 0.5348], ["Si", 0.1644, 0.166, 0.5356], ["Si", 0.3335, 0.4994, 0.5351], ["Si", 0.4998, 0.8344, 0.5344], ["Si", 0.5009, 0.3349, 0.5359], ["Si", 0.6681, 0.6673, 0.5356], ["Si", 0.8324, 0.0012, 0.5358], ["Si", 0.6652, 0.1665, 0.5359], ["Si", 0.8329, 0.5001, 0.5357], ["Si", 1.0, 0.8343, 0.5349], ["Si", 0.9986, 0.3328, 0.5357], ["C", 0.1667, 0.5, 0.5221], ["C", 0.3333, 0.8333, 0.5221], ["C", 0.1667, 1.0, 0.5221], ["C", 0.3333, 0.3333, 0.5221], ["C", 0.5, 0.6667, 0.5221], ["C", 0.5, 0.1667, 0.5221], ["C", 0.6667, 0.5, 0.5221], ["C", 0.8333, 0.8333, 0.5221], ["C", 0.6667, 1.0, 0.5221], ["C", 0.8333, 0.3333, 0.5221], ["C", 0.0, 0.6667, 0.5221], ["C", 0.0, 0.1667, 0.5221], ["Si", 0.1667, 0.5, 0.4814], ["Si", 0.3333, 0.8333, 0.4814], ["Si", 0.1667, 1.0, 0.4814], ["Si", 0.3333, 0.3333, 0.4814], ["Si", 0.5, 0.6667, 0.4814], ["Si", 0.5, 0.1667, 0.4814], ["Si", 0.6667, 0.5, 0.4814], ["Si", 0.8333, 0.8333, 0.4814], ["Si", 0.6667, 1.0, 0.4814], ["Si", 0.8333, 0.3333, 0.4814], ["Si", 0.0, 0.6667, 0.4814], ["Si", 0.0, 0.1667, 0.4814], ["C", 0.1667, 0.6667, 0.4678], ["C", 0.3333, 0.0, 0.4678], ["C", 0.1667, 0.1667, 0.4678], ["C", 0.3333, 0.5, 0.4678], ["C", 0.5, 0.8333, 0.4678], ["C", 0.5, 0.3333, 0.4678], ["C", 0.6667, 0.6667, 0.4678], ["C", 0.8333, 0.0, 0.4678], ["C", 0.6667, 0.1667, 0.4678], ["C", 0.8333, 0.5, 0.4678], ["C", 0.0, 0.8333, 0.4678], ["C", 0.0, 0.3333, 0.4678], ["Si", 0.1667, 0.6667, 0.4272], ["Si", 0.3333, 0.0, 0.4272], ["Si", 0.1667, 0.1667, 0.4272], ["Si", 0.3333, 0.5, 0.4272], ["Si", 0.5, 0.8333, 0.4272], ["Si", 0.5, 0.3333, 0.4272], ["Si", 0.6667, 0.6667, 0.4272], ["Si", 0.8333, 0.0, 0.4272], ["Si", 0.6667, 0.1667, 0.4272], ["Si", 0.8333, 0.5, 0.4272], ["Si", 0.0, 0.8333, 0.4272], ["Si", 0.0, 0.3333, 0.4272], ["C", 1.0, 0.5, 0.4138], ["C", 0.1667, 0.8333, 0.4138], ["C", 0.0, 0.0, 0.4138], ["C", 0.1667, 0.3333, 0.4138], ["C", 0.3333, 0.6667, 0.4138], ["C", 0.3333, 0.1667, 0.4138], ["C", 0.5, 0.5, 0.4138], ["C", 0.6667, 0.8333, 0.4138], ["C", 0.5, 1.0, 0.4138], ["C", 0.6667, 0.3333, 0.4138], ["C", 0.8333, 0.6667, 0.4138], ["C", 0.8333, 0.1667, 0.4138], ["Si", 1.0, 0.5, 0.373], ["Si", 0.1667, 0.8333, 0.373], ["Si", 0.0, 0.0, 0.373], ["Si", 0.1667, 0.3333, 0.373], ["Si", 0.3333, 0.6667, 0.373], ["Si", 0.3333, 0.1667, 0.373], ["Si", 0.5, 0.5, 0.373], ["Si", 0.6667, 0.8333, 0.373], ["Si", 0.5, 1.0, 0.373], ["Si", 0.6667, 0.3333, 0.373], ["Si", 0.8333, 0.6667, 0.373], ["Si", 0.8333, 0.1667, 0.373], ["C", 0.1667, 0.6667, 0.3594], ["C", 0.3333, 0.0, 0.3594], ["C", 0.1667, 0.1667, 0.3594], ["C", 0.3333, 0.5, 0.3594], ["C", 0.5, 0.8333, 0.3594], ["C", 0.5, 0.3333, 0.3594], ["C", 0.6667, 0.6667, 0.3594], ["C", 0.8333, 0.0, 0.3594], ["C", 0.6667, 0.1667, 0.3594], ["C", 0.8333, 0.5, 0.3594], ["C", 0.0, 0.8333, 0.3594], ["C", 0.0, 0.3333, 0.3594], ["H", 0.1667, 0.6667, 0.3364], ["H", 0.3333, 0.0, 0.3364], ["H", 0.1667, 0.1667, 0.3364], ["H", 0.3333, 0.5, 0.3364], ["H", 0.5, 0.8333, 0.3364], ["H", 0.5, 0.3333, 0.3364], ["H", 0.6667, 0.6667, 0.3364], ["H", 0.8333, 0.0, 0.3364], ["H", 0.6667, 0.1667, 0.3364], ["H", 0.8333, 0.5, 0.3364], ["H", 0.0, 0.8333, 0.3364], ["H", 0.0, 0.3333, 0.3364], ["Si", 0.0062, 0.5026, 0.9995], ["Si", 0.1646, 0.8321, 0.9984], ["Si", 0.0045, 0.004, 0.9992], ["Si", 0.1681, 0.3341, 0.9998], ["Si", 0.3359, 0.6663, 0.9986], ["Si", 0.3398, 0.1784, 0.9991], ["Si", 0.5085, 0.5044, 0.0015], ["Si", 0.672, 0.8362, 0.0018], ["Si", 0.5034, 0.0007, 0.9976], ["Si", 0.6707, 0.3344, 0.9997], ["Si", 0.8374, 0.6712, 0.0014], ["Si", 0.8373, 0.1658, 0.9978], ["C", 0.1708, 0.669, 0.0132], ["C", 0.3354, 0.0034, 0.0104], ["C", 0.1703, 0.1698, 0.0135], ["C", 0.3372, 0.5004, 0.0129], ["C", 0.5018, 0.8347, 0.0125], ["C", 0.5068, 0.3374, 0.0142], ["C", 0.6718, 0.6698, 0.0153], ["C", 0.8374, 0.0029, 0.0137], ["C", 0.6697, 0.1664, 0.0121], ["C", 0.838, 0.5029, 0.0127], ["C", 0.0026, 0.8365, 0.0135], ["C", 0.0012, 0.3344, 0.0129], ["Si", 0.1675, 0.6671, 0.0538], ["Si", 0.3336, 0.0005, 0.0529], ["Si", 0.1673, 0.1672, 0.054], ["Si", 0.3336, 0.4999, 0.0539], ["Si", 0.4998, 0.8338, 0.0537], ["Si", 0.501, 0.3337, 0.0544], ["Si", 0.6677, 0.6672, 0.0551], ["Si", 0.8343, 0.001, 0.0541], ["Si", 0.6671, 0.1661, 0.0534], ["Si", 0.8342, 0.5005, 0.054], ["Si", 0.0004, 0.834, 0.0541], ["Si", 0.9999, 0.3333, 0.0538], ["C", 0.1667, 0.5, 0.0676], ["C", 0.3333, 0.8333, 0.0676], ["C", 0.1667, 1.0, 0.0676], ["C", 0.3333, 0.3333, 0.0676], ["C", 0.5, 0.6667, 0.0676], ["C", 0.5, 0.1667, 0.0676], ["C", 0.6667, 0.5, 0.0676], ["C", 0.8333, 0.8333, 0.0676], ["C", 0.6667, 1.0, 0.0676], ["C", 0.8333, 0.3333, 0.0676], ["C", 0.0, 0.6667, 0.0676], ["C", 0.0, 0.1667, 0.0676], ["Si", 0.1667, 0.5, 0.1084], ["Si", 0.3333, 0.8333, 0.1084], ["Si", 0.1667, 1.0, 0.1084], ["Si", 0.3333, 0.3333, 0.1084], ["Si", 0.5, 0.6667, 0.1084], ["Si", 0.5, 0.1667, 0.1084], ["Si", 0.6667, 0.5, 0.1084], ["Si", 0.8333, 0.8333, 0.1084], ["Si", 0.6667, 1.0, 0.1084], ["Si", 0.8333, 0.3333, 0.1084], ["Si", 0.0, 0.6667, 0.1084], ["Si", 0.0, 0.1667, 0.1084], ["C", 0.1667, 0.6667, 0.1219], ["C", 0.3333, 0.0, 0.1219], ["C", 0.1667, 0.1667, 0.1219], ["C", 0.3333, 0.5, 0.1219], ["C", 0.5, 0.8333, 0.1219], ["C", 0.5, 0.3333, 0.1219], ["C", 0.6667, 0.6667, 0.1219], ["C", 0.8333, 0.0, 0.1219], ["C", 0.6667, 0.1667, 0.1219], ["C", 0.8333, 0.5, 0.1219], ["C", 0.0, 0.8333, 0.1219], ["C", 0.0, 0.3333, 0.1219], ["Si", 0.1667, 0.6667, 0.1626], ["Si", 0.3333, 0.0, 0.1626], ["Si", 0.1667, 0.1667, 0.1626], ["Si", 0.3333, 0.5, 0.1626], ["Si", 0.5, 0.8333, 0.1626], ["Si", 0.5, 0.3333, 0.1626], ["Si", 0.6667, 0.6667, 0.1626], ["Si", 0.8333, 0.0, 0.1626], ["Si", 0.6667, 0.1667, 0.1626], ["Si", 0.8333, 0.5, 0.1626], ["Si", 0.0, 0.8333, 0.1626], ["Si", 0.0, 0.3333, 0.1626], ["C", 1.0, 0.5, 0.176], ["C", 0.1667, 0.8333, 0.176], ["C", 0.0, 0.0, 0.176], ["C", 0.1667, 0.3333, 0.176], ["C", 0.3333, 0.6667, 0.176], ["C", 0.3333, 0.1667, 0.176], ["C", 0.5, 0.5, 0.176], ["C", 0.6667, 0.8333, 0.176], ["C", 0.5, 1.0, 0.176], ["C", 0.6667, 0.3333, 0.176], ["C", 0.8333, 0.6667, 0.176], ["C", 0.8333, 0.1667, 0.176], ["Si", 1.0, 0.5, 0.2167], ["Si", 0.1667, 0.8333, 0.2167], ["Si", 0.0, 0.0, 0.2167], ["Si", 0.1667, 0.3333, 0.2167], ["Si", 0.3333, 0.6667, 0.2167], ["Si", 0.3333, 0.1667, 0.2167], ["Si", 0.5, 0.5, 0.2167], ["Si", 0.6667, 0.8333, 0.2167], ["Si", 0.5, 1.0, 0.2167], ["Si", 0.6667, 0.3333, 0.2167], ["Si", 0.8333, 0.6667, 0.2167], ["Si", 0.8333, 0.1667, 0.2167], ["C", 0.1667, 0.6667, 0.2303], ["C", 0.3333, 0.0, 0.2303], ["C", 0.1667, 0.1667, 0.2303], ["C", 0.3333, 0.5, 0.2303], ["C", 0.5, 0.8333, 0.2303], ["C", 0.5, 0.3333, 0.2303], ["C", 0.6667, 0.6667, 0.2303], ["C", 0.8333, 0.0, 0.2303], ["C", 0.6667, 0.1667, 0.2303], ["C", 0.8333, 0.5, 0.2303], ["C", 0.0, 0.8333, 0.2303], ["C", 0.0, 0.3333, 0.2303], ["H", 0.1667, 0.6667, 0.2533], ["H", 0.3333, 0.0, 0.2533], ["H", 0.1667, 0.1667, 0.2533], ["H", 0.3333, 0.5, 0.2533], ["H", 0.5, 0.8333, 0.2533], ["H", 0.5, 0.3333, 0.2533], ["H", 0.6667, 0.6667, 0.2533], ["H", 0.8333, 0.0, 0.2533], ["H", 0.6667, 0.1667, 0.2533], ["H", 0.8333, 0.5, 0.2533], ["H", 0.0, 0.8333, 0.2533], ["H", 0.0, 0.3333, 0.2533], ["O", 0.6577, 0.1771, 0.9196], ["O", 0.783, 0.1653, 0.7133], ["O", 0.7759, 0.0957, 0.766], ["Si", 0.236, 0.214, 0.7409], ["Hf", 0.9926, 0.6451, 0.938], ["Si", 0.1379, 0.0382, 0.8964], ["O", 0.173, 0.0865, 0.7642], ["O", 0.3301, 0.1841, 0.7169], ["Si", 0.5012, 0.5042, 0.7434], ["O", 0.9714, 0.475, 0.626], ["O", 0.67, 0.6935, 0.919], ["O", 0.7165, 0.8448, 0.8726], ["Si", 0.4235, 0.7491, 0.7451], ["Hf", 0.3531, 0.5466, 0.8494], ["O", 0.3409, 0.3752, 0.7533], ["O", 0.3285, 0.6509, 0.964], ["O", 0.3055, 0.0134, 0.6658], ["Si", 0.7273, 0.4308, 0.7674], ["O", 0.6276, 0.5042, 0.7623], ["O", 0.3627, 0.2251, 0.9653], ["O", 0.3608, 0.4334, 0.9245], ["O", 0.3707, 0.3726, 0.8522], ["O", 0.5199, 0.5377, 0.6254], ["O", 0.6792, 0.8184, 0.9668], ["Si", 0.3186, 0.1665, 0.6563], ["O", 0.9729, 0.2127, 0.6691], ["O", 0.0118, 0.5095, 0.9638], ["Hf", 0.2245, 0.5003, 0.9326], ["Hf", 0.9, 0.2096, 0.798], ["Si", 0.7544, 0.298, 0.709], ["O", 0.6865, 0.3422, 0.6252], ["O", 0.8169, 0.1959, 0.6255], ["O", 0.3299, 0.7008, 0.7125], ["O", 0.5029, 0.8185, 0.7785], ["O", 0.157, 0.3314, 0.9643], ["O", 0.8464, 0.1559, 0.9628], ["Si", 0.3767, 0.2958, 0.9335], ["Si", 0.3089, 0.8944, 0.645], ["Si", 0.1369, 0.3183, 0.6593], ["O", 0.1605, 0.5209, 0.8579], ["O", 0.6728, 0.3347, 0.965], ["O", 0.0115, 0.0163, 0.9647], ["Si", 0.6083, 0.2008, 0.8168], ["O", 0.0986, 0.1995, 0.7237], ["Hf", 0.9974, 0.1552, 0.9362], ["O", 0.1672, 0.668, 0.9142], ["O", 0.7734, 0.2463, 0.8246], ["O", 0.2851, 0.1565, 0.8138], ["O", 0.8249, 0.6742, 0.9639], ["O", 0.2281, 0.1613, 0.9204], ["O", 0.7512, 0.7214, 0.8261], ["O", 0.5827, 0.2285, 0.7069], ["O", 0.2097, 0.4761, 0.6738], ["Si", 0.9027, 0.8275, 0.6469], ["O", 0.7406, 0.743, 0.6606], ["O", 0.2595, 0.652, 0.7613], ["O", 0.5168, 0.0225, 0.813], ["Si", 0.6964, 0.8243, 0.8388], ["O", 0.9848, 0.0309, 0.9005], ["O", 0.4681, 0.2989, 0.6671], ["O", 0.2399, 0.0938, 0.8676], ["O", 0.8769, 0.6942, 0.6242], ["O", 0.8012, 0.9459, 0.7206], ["Si", 0.2444, 0.8269, 0.8976], ["O", 0.4751, 0.6718, 0.669], ["Si", 0.1295, 0.6475, 0.8476], ["O", 0.0414, 0.406, 0.7846], ["Si", 0.5469, 0.0097, 0.9283], ["Si", 0.1306, 0.0665, 0.7981], ["O", 0.1616, 0.3433, 0.6245], ["O", 0.1469, 0.6622, 0.8121], ["O", 0.321, 0.1663, 0.6218], ["O", 0.4432, 0.6637, 0.8879], ["Si", 0.3221, 0.6481, 0.6809], ["Si", 0.7144, 0.0207, 0.7349], ["O", 0.1206, 0.8756, 0.9031], ["O", 0.5339, 0.4606, 0.7114], ["O", 0.6249, 0.8177, 0.6225], ["O", 0.6151, 0.9126, 0.9172], ["Si", 0.6739, 0.331, 0.9301], ["O", 0.1963, 0.2047, 0.6666], ["O", 0.8601, 0.5495, 0.7862], ["O", 0.397, 0.95, 0.9097], ["O", 0.8156, 0.4785, 0.9196], ["O", 0.1306, 0.8071, 0.9641], ["O", 0.1722, 0.8469, 0.6229], ["O", 0.5075, 0.9954, 0.9622], ["O", 0.7322, 0.9632, 0.8175], ["Si", 0.6747, 0.677, 0.953], ["O", 0.5425, 0.9167, 0.731], ["O", 0.5178, 0.2368, 0.8406], ["O", 0.5428, 0.5281, 0.9664], ["O", 0.2858, 0.7469, 0.6585], ["O", 0.9973, 0.9102, 0.6746], ["Hf", 0.9667, 0.0618, 0.6959], ["O", 0.5248, 0.3219, 0.9186], ["Si", 0.6041, 0.7764, 0.8996], ["Si", 0.5565, 0.8974, 0.8077], ["Si", 0.8241, 0.3404, 0.6416], ["O", 0.0307, 0.1351, 0.8062], ["O", 0.3015, 0.5312, 0.8083], ["Si", 0.5871, 0.686, 0.6456], ["O", 0.9739, 0.636, 0.8517], ["O", 0.5177, 0.763, 0.8328], ["O", 0.7953, 0.4061, 0.7368], ["O", 0.8191, 0.3621, 0.6759], ["O", 0.4562, 0.9719, 0.6244], ["O", 0.0568, 0.3374, 0.9149], ["O", 0.2522, 0.7969, 0.8636], ["Hf", 0.9189, 0.6968, 0.8159], ["Si", 0.3552, 0.2168, 0.8449], ["O", 0.5061, 0.6536, 0.7411], ["Si", 0.1889, 0.561, 0.7902], ["Si", 0.4821, 0.2975, 0.7019], ["O", 0.6253, 0.2799, 0.7851], ["O", 0.9578, 0.9649, 0.6237], ["O", 0.0501, 0.8945, 0.8043]]}, "structure_after_r2scan": {"lattice_angstrom": [[9.228, 5.328, 0.0], [-9.228, 5.328, 0.0], [0.0, 0.0, 46.467]], "sites_fractional": [["Si", 0.9909, 0.4919, 0.5916], ["Si", 0.164, 0.8355, 0.5888], ["Si", 0.9896, 0.9926, 0.59], ["Si", 0.1594, 0.329, 0.5904], ["Si", 0.3297, 0.6646, 0.5827], ["Si", 0.3277, 0.1654, 0.5884], ["Si", 0.5049, 0.505, 0.591], ["Si", 0.6588, 0.8302, 0.5889], ["Si", 0.4885, 0.9951, 0.5903], ["Si", 0.6644, 0.3321, 0.5909], ["Si", 0.8393, 0.669, 0.5901], ["Si", 0.8255, 0.167, 0.5912], ["C", 0.1602, 0.6623, 0.5776], ["C", 0.3293, 0.9998, 0.5751], ["C", 0.1589, 0.1632, 0.5767], ["C", 0.3318, 0.4973, 0.5773], ["C", 0.4947, 0.8329, 0.575], ["C", 0.4985, 0.3351, 0.5776], ["C", 0.6694, 0.6683, 0.5763], ["C", 0.8261, 0.0001, 0.5772], ["C", 0.658, 0.1622, 0.577], ["C", 0.8308, 0.4989, 0.5767], ["C", 0.9995, 0.8337, 0.5751], ["C", 0.9955, 0.3309, 0.5766], ["Si", 0.1647, 0.6653, 0.5352], ["Si", 0.3329, 0.0005, 0.5352], ["Si", 0.1641, 0.1652, 0.5359], ["Si", 0.3333, 0.4991, 0.5352], ["Si", 0.4997, 0.8341, 0.5345], ["Si", 0.5009, 0.3343, 0.5362], ["Si", 0.6681, 0.6668, 0.5358], ["Si", 0.8323, 0.0005, 0.5361], ["Si", 0.6647, 0.1657, 0.5362], ["Si", 0.8327, 0.4995, 0.536], ["Si", 0.0001, 0.834, 0.5353], ["Si", 0.9984, 0.3322, 0.536], ["C", 0.1667, 0.5, 0.5221], ["C", 0.3333, 0.8333, 0.5221], ["C", 0.1667, 1.0, 0.5221], ["C", 0.3333, 0.3333, 0.5221], ["C", 0.5, 0.6667, 0.5221], ["C", 0.5, 0.1667, 0.5221], ["C", 0.6667, 0.5, 0.5221], ["C", 0.8333, 0.8333, 0.5221], ["C", 0.6667, 1.0, 0.5221], ["C", 0.8333, 0.3333, 0.5221], ["C", 0.0, 0.6667, 0.5221], ["C", 0.0, 0.1667, 0.5221], ["Si", 0.1667, 0.5, 0.4814], ["Si", 0.3333, 0.8333, 0.4814], ["Si", 0.1667, 1.0, 0.4814], ["Si", 0.3333, 0.3333, 0.4814], ["Si", 0.5, 0.6667, 0.4814], ["Si", 0.5, 0.1667, 0.4814], ["Si", 0.6667, 0.5, 0.4814], ["Si", 0.8333, 0.8333, 0.4814], ["Si", 0.6667, 1.0, 0.4814], ["Si", 0.8333, 0.3333, 0.4814], ["Si", 0.0, 0.6667, 0.4814], ["Si", 0.0, 0.1667, 0.4814], ["C", 0.1667, 0.6667, 0.4678], ["C", 0.3333, 0.0, 0.4678], ["C", 0.1667, 0.1667, 0.4678], ["C", 0.3333, 0.5, 0.4678], ["C", 0.5, 0.8333, 0.4678], ["C", 0.5, 0.3333, 0.4678], ["C", 0.6667, 0.6667, 0.4678], ["C", 0.8333, 0.0, 0.4678], ["C", 0.6667, 0.1667, 0.4678], ["C", 0.8333, 0.5, 0.4678], ["C", 0.0, 0.8333, 0.4678], ["C", 0.0, 0.3333, 0.4678], ["Si", 0.1667, 0.6667, 0.4272], ["Si", 0.3333, 0.0, 0.4272], ["Si", 0.1667, 0.1667, 0.4272], ["Si", 0.3333, 0.5, 0.4272], ["Si", 0.5, 0.8333, 0.4272], ["Si", 0.5, 0.3333, 0.4272], ["Si", 0.6667, 0.6667, 0.4272], ["Si", 0.8333, 0.0, 0.4272], ["Si", 0.6667, 0.1667, 0.4272], ["Si", 0.8333, 0.5, 0.4272], ["Si", 0.0, 0.8333, 0.4272], ["Si", 0.0, 0.3333, 0.4272], ["C", 1.0, 0.5, 0.4138], ["C", 0.1667, 0.8333, 0.4138], ["C", 0.0, 0.0, 0.4138], ["C", 0.1667, 0.3333, 0.4138], ["C", 0.3333, 0.6667, 0.4138], ["C", 0.3333, 0.1667, 0.4138], ["C", 0.5, 0.5, 0.4138], ["C", 0.6667, 0.8333, 0.4138], ["C", 0.5, 1.0, 0.4138], ["C", 0.6667, 0.3333, 0.4138], ["C", 0.8333, 0.6667, 0.4138], ["C", 0.8333, 0.1667, 0.4138], ["Si", 1.0, 0.5, 0.373], ["Si", 0.1667, 0.8333, 0.373], ["Si", 0.0, 0.0, 0.373], ["Si", 0.1667, 0.3333, 0.373], ["Si", 0.3333, 0.6667, 0.373], ["Si", 0.3333, 0.1667, 0.373], ["Si", 0.5, 0.5, 0.373], ["Si", 0.6667, 0.8333, 0.373], ["Si", 0.5, 1.0, 0.373], ["Si", 0.6667, 0.3333, 0.373], ["Si", 0.8333, 0.6667, 0.373], ["Si", 0.8333, 0.1667, 0.373], ["C", 0.1667, 0.6667, 0.3594], ["C", 0.3333, 0.0, 0.3594], ["C", 0.1667, 0.1667, 0.3594], ["C", 0.3333, 0.5, 0.3594], ["C", 0.5, 0.8333, 0.3594], ["C", 0.5, 0.3333, 0.3594], ["C", 0.6667, 0.6667, 0.3594], ["C", 0.8333, 0.0, 0.3594], ["C", 0.6667, 0.1667, 0.3594], ["C", 0.8333, 0.5, 0.3594], ["C", 0.0, 0.8333, 0.3594], ["C", 0.0, 0.3333, 0.3594], ["H", 0.1667, 0.6667, 0.3364], ["H", 0.3333, 0.0, 0.3364], ["H", 0.1667, 0.1667, 0.3364], ["H", 0.3333, 0.5, 0.3364], ["H", 0.5, 0.8333, 0.3364], ["H", 0.5, 0.3333, 0.3364], ["H", 0.6667, 0.6667, 0.3364], ["H", 0.8333, 0.0, 0.3364], ["H", 0.6667, 0.1667, 0.3364], ["H", 0.8333, 0.5, 0.3364], ["H", 0.0, 0.8333, 0.3364], ["H", 0.0, 0.3333, 0.3364], ["Si", 0.0058, 0.5012, 0.9999], ["Si", 0.1644, 0.8304, 0.9988], ["Si", 0.0043, 0.0019, 0.9999], ["Si", 0.1676, 0.3318, 0.0003], ["Si", 0.3352, 0.6638, 0.999], ["Si", 0.3399, 0.1771, 0.9996], ["Si", 0.5078, 0.5024, 0.0017], ["Si", 0.6716, 0.8341, 0.0021], ["Si", 0.5041, 0.9988, 0.9977], ["Si", 0.6704, 0.3323, 0.0001], ["Si", 0.8373, 0.6692, 0.0019], ["Si", 0.8371, 0.1638, 0.9984], ["C", 0.1709, 0.6678, 0.0134], ["C", 0.3359, 0.0022, 0.0103], ["C", 0.1704, 0.168, 0.0138], ["C", 0.3368, 0.4984, 0.0132], ["C", 0.5017, 0.8329, 0.0126], ["C", 0.5071, 0.336, 0.0144], ["C", 0.6714, 0.6681, 0.0155], ["C", 0.8369, 0.0007, 0.014], ["C", 0.6695, 0.1647, 0.0123], ["C", 0.8375, 0.5011, 0.013], ["C", 0.0025, 0.8348, 0.0139], ["C", 0.0012, 0.3331, 0.0132], ["Si", 0.1675, 0.6668, 0.0538], ["Si", 0.3337, 0.0003, 0.0528], ["Si", 0.1673, 0.1669, 0.0541], ["Si", 0.3336, 0.4994, 0.0539], ["Si", 0.4998, 0.8334, 0.0536], ["Si", 0.5011, 0.3337, 0.0544], ["Si", 0.6677, 0.6669, 0.0551], ["Si", 0.8341, 0.0005, 0.0541], ["Si", 0.6671, 0.1657, 0.0534], ["Si", 0.8341, 0.5001, 0.054], ["Si", 0.0003, 0.8337, 0.0542], ["Si", 0.9998, 0.3331, 0.0538], ["C", 0.1667, 0.5, 0.0676], ["C", 0.3333, 0.8333, 0.0676], ["C", 0.1667, 1.0, 0.0676], ["C", 0.3333, 0.3333, 0.0676], ["C", 0.5, 0.6667, 0.0676], ["C", 0.5, 0.1667, 0.0676], ["C", 0.6667, 0.5, 0.0676], ["C", 0.8333, 0.8333, 0.0676], ["C", 0.6667, 1.0, 0.0676], ["C", 0.8333, 0.3333, 0.0676], ["C", 0.0, 0.6667, 0.0676], ["C", 0.0, 0.1667, 0.0676], ["Si", 0.1667, 0.5, 0.1084], ["Si", 0.3333, 0.8333, 0.1084], ["Si", 0.1667, 1.0, 0.1084], ["Si", 0.3333, 0.3333, 0.1084], ["Si", 0.5, 0.6667, 0.1084], ["Si", 0.5, 0.1667, 0.1084], ["Si", 0.6667, 0.5, 0.1084], ["Si", 0.8333, 0.8333, 0.1084], ["Si", 0.6667, 1.0, 0.1084], ["Si", 0.8333, 0.3333, 0.1084], ["Si", 0.0, 0.6667, 0.1084], ["Si", 0.0, 0.1667, 0.1084], ["C", 0.1667, 0.6667, 0.1219], ["C", 0.3333, 0.0, 0.1219], ["C", 0.1667, 0.1667, 0.1219], ["C", 0.3333, 0.5, 0.1219], ["C", 0.5, 0.8333, 0.1219], ["C", 0.5, 0.3333, 0.1219], ["C", 0.6667, 0.6667, 0.1219], ["C", 0.8333, 0.0, 0.1219], ["C", 0.6667, 0.1667, 0.1219], ["C", 0.8333, 0.5, 0.1219], ["C", 0.0, 0.8333, 0.1219], ["C", 0.0, 0.3333, 0.1219], ["Si", 0.1667, 0.6667, 0.1626], ["Si", 0.3333, 0.0, 0.1626], ["Si", 0.1667, 0.1667, 0.1626], ["Si", 0.3333, 0.5, 0.1626], ["Si", 0.5, 0.8333, 0.1626], ["Si", 0.5, 0.3333, 0.1626], ["Si", 0.6667, 0.6667, 0.1626], ["Si", 0.8333, 0.0, 0.1626], ["Si", 0.6667, 0.1667, 0.1626], ["Si", 0.8333, 0.5, 0.1626], ["Si", 0.0, 0.8333, 0.1626], ["Si", 0.0, 0.3333, 0.1626], ["C", 1.0, 0.5, 0.176], ["C", 0.1667, 0.8333, 0.176], ["C", 0.0, 0.0, 0.176], ["C", 0.1667, 0.3333, 0.176], ["C", 0.3333, 0.6667, 0.176], ["C", 0.3333, 0.1667, 0.176], ["C", 0.5, 0.5, 0.176], ["C", 0.6667, 0.8333, 0.176], ["C", 0.5, 1.0, 0.176], ["C", 0.6667, 0.3333, 0.176], ["C", 0.8333, 0.6667, 0.176], ["C", 0.8333, 0.1667, 0.176], ["Si", 1.0, 0.5, 0.2167], ["Si", 0.1667, 0.8333, 0.2167], ["Si", 0.0, 0.0, 0.2167], ["Si", 0.1667, 0.3333, 0.2167], ["Si", 0.3333, 0.6667, 0.2167], ["Si", 0.3333, 0.1667, 0.2167], ["Si", 0.5, 0.5, 0.2167], ["Si", 0.6667, 0.8333, 0.2167], ["Si", 0.5, 1.0, 0.2167], ["Si", 0.6667, 0.3333, 0.2167], ["Si", 0.8333, 0.6667, 0.2167], ["Si", 0.8333, 0.1667, 0.2167], ["C", 0.1667, 0.6667, 0.2303], ["C", 0.3333, 0.0, 0.2303], ["C", 0.1667, 0.1667, 0.2303], ["C", 0.3333, 0.5, 0.2303], ["C", 0.5, 0.8333, 0.2303], ["C", 0.5, 0.3333, 0.2303], ["C", 0.6667, 0.6667, 0.2303], ["C", 0.8333, 0.0, 0.2303], ["C", 0.6667, 0.1667, 0.2303], ["C", 0.8333, 0.5, 0.2303], ["C", 0.0, 0.8333, 0.2303], ["C", 0.0, 0.3333, 0.2303], ["H", 0.1667, 0.6667, 0.2533], ["H", 0.3333, 0.0, 0.2533], ["H", 0.1667, 0.1667, 0.2533], ["H", 0.3333, 0.5, 0.2533], ["H", 0.5, 0.8333, 0.2533], ["H", 0.5, 0.3333, 0.2533], ["H", 0.6667, 0.6667, 0.2533], ["H", 0.8333, 0.0, 0.2533], ["H", 0.6667, 0.1667, 0.2533], ["H", 0.8333, 0.5, 0.2533], ["H", 0.0, 0.8333, 0.2533], ["H", 0.0, 0.3333, 0.2533], ["O", 0.6595, 0.173, 0.9201], ["O", 0.7814, 0.1387, 0.713], ["O", 0.7753, 0.0722, 0.7663], ["Si", 0.2339, 0.1863, 0.742], ["Hf", 0.9941, 0.6445, 0.9382], ["Si", 0.1411, 0.0279, 0.8971], ["O", 0.1753, 0.06, 0.7655], ["O", 0.3291, 0.16, 0.7177], ["Si", 0.4993, 0.4752, 0.7457], ["O", 0.9688, 0.4686, 0.6268], ["O", 0.6767, 0.6918, 0.9194], ["O", 0.7282, 0.8412, 0.8725], ["Si", 0.4213, 0.7209, 0.7467], ["Hf", 0.3645, 0.5278, 0.8513], ["O", 0.3371, 0.3469, 0.7548], ["O", 0.3267, 0.6442, 0.9644], ["O", 0.3024, 0.0031, 0.6663], ["Si", 0.726, 0.4014, 0.7692], ["O", 0.6206, 0.4699, 0.7656], ["O", 0.3624, 0.2271, 0.966], ["O", 0.355, 0.4235, 0.9245], ["O", 0.387, 0.3568, 0.8543], ["O", 0.5211, 0.5311, 0.6259], ["O", 0.679, 0.8145, 0.9672], ["Si", 0.3193, 0.1578, 0.6569], ["O", 0.9736, 0.2031, 0.6697], ["O", 0.011, 0.5081, 0.9642], ["Hf", 0.22, 0.4922, 0.9333], ["Hf", 0.9004, 0.1762, 0.7992], ["Si", 0.7517, 0.2726, 0.7094], ["O", 0.6853, 0.3356, 0.6259], ["O", 0.8164, 0.1884, 0.6259], ["O", 0.3279, 0.6755, 0.7142], ["O", 0.497, 0.7932, 0.7798], ["O", 0.1544, 0.3256, 0.9649], ["O", 0.846, 0.1518, 0.9636], ["Si", 0.3771, 0.2897, 0.9335], ["Si", 0.3079, 0.885, 0.6456], ["Si", 0.1366, 0.3083, 0.6596], ["O", 0.1745, 0.5058, 0.8616], ["O", 0.6724, 0.3299, 0.9654], ["O", 0.0107, 0.012, 0.9654], ["Si", 0.6138, 0.1722, 0.8191], ["O", 0.0943, 0.1713, 0.7253], ["Hf", 0.9947, 0.1485, 0.937], ["O", 0.1701, 0.66, 0.9154], ["O", 0.7784, 0.2142, 0.8267], ["O", 0.2938, 0.1428, 0.8148], ["O", 0.8253, 0.6712, 0.9646], ["O", 0.2337, 0.1486, 0.921], ["O", 0.772, 0.7042, 0.8288], ["O", 0.5794, 0.1994, 0.7073], ["O", 0.2061, 0.4659, 0.6742], ["Si", 0.9018, 0.822, 0.6471], ["O", 0.7398, 0.7416, 0.661], ["O", 0.2578, 0.6215, 0.7631], ["O", 0.5215, 0.9935, 0.8163], ["Si", 0.71, 0.8048, 0.8391], ["O", 0.9894, 0.0227, 0.9013], ["O", 0.4706, 0.284, 0.6685], ["O", 0.2452, 0.0787, 0.8685], ["O", 0.8735, 0.688, 0.6247], ["O", 0.801, 0.9213, 0.7218], ["Si", 0.2474, 0.8164, 0.8981], ["O", 0.4732, 0.6599, 0.6695], ["Si", 0.1357, 0.6247, 0.85], ["O", 0.0427, 0.3751, 0.7874], ["Si", 0.5509, 0.0048, 0.9284], ["Si", 0.139, 0.0425, 0.7997], ["O", 0.1615, 0.3353, 0.6249], ["O", 0.1457, 0.6319, 0.8142], ["O", 0.3217, 0.1611, 0.6225], ["O", 0.4544, 0.6598, 0.8878], ["Si", 0.3208, 0.6359, 0.6818], ["Si", 0.7125, 0.9948, 0.7355], ["O", 0.1225, 0.8639, 0.904], ["O", 0.537, 0.4345, 0.714], ["O", 0.6201, 0.8108, 0.6229], ["O", 0.6234, 0.9108, 0.9171], ["Si", 0.6758, 0.3273, 0.9305], ["O", 0.2011, 0.2006, 0.6678], ["O", 0.8598, 0.5218, 0.7876], ["O", 0.3989, 0.9402, 0.9104], ["O", 0.8174, 0.4755, 0.9206], ["O", 0.1294, 0.8032, 0.9647], ["O", 0.1707, 0.8355, 0.6236], ["O", 0.5114, 0.9909, 0.9624], ["O", 0.7388, 0.9374, 0.8166], ["Si", 0.6762, 0.6743, 0.9534], ["O", 0.541, 0.8899, 0.7325], ["O", 0.5241, 0.2105, 0.8427], ["O", 0.5426, 0.5266, 0.9666], ["O", 0.2877, 0.7418, 0.6608], ["O", 0.9972, 0.901, 0.6749], ["Hf", 0.9603, 0.0477, 0.6965], ["O", 0.5271, 0.3189, 0.9193], ["Si", 0.6138, 0.775, 0.8993], ["Si", 0.5608, 0.8703, 0.8087], ["Si", 0.8222, 0.3314, 0.642], ["O", 0.0315, 0.1023, 0.8082], ["O", 0.3029, 0.5066, 0.8109], ["Si", 0.5858, 0.6797, 0.6457], ["O", 0.9785, 0.6102, 0.854], ["O", 0.5302, 0.7354, 0.8329], ["O", 0.7894, 0.3752, 0.738], ["O", 0.8155, 0.3436, 0.6766], ["O", 0.4546, 0.9635, 0.6249], ["O", 0.051, 0.3299, 0.916], ["O", 0.2553, 0.7811, 0.8644], ["Hf", 0.9337, 0.6723, 0.8171], ["Si", 0.3647, 0.1991, 0.8461], ["O", 0.505, 0.6256, 0.7438], ["Si", 0.1891, 0.5313, 0.7921], ["Si", 0.4819, 0.273, 0.7031], ["O", 0.6308, 0.2509, 0.7874], ["O", 0.9577, 0.9605, 0.6243], ["O", 0.0686, 0.8724, 0.8073]]}, "definitions": "The barrier for holes is the channel's valence edge less the insulator's, and that for electrons is the insulator's conduction edge less the channel's. By our own rule, the glass's valence edge passes over one filled level for every 20 anions, which in oxides usually puts it 0.2 to 0.7 eV under the highest, and with nitrogen can put it further. Its conduction edge passes over up to as many empty levels that are spread over fewer than ten atoms.", "run_times": ["r²SCAN and HSE06 on the channel's crystal (8 atoms): 8 s on 16 vCPUs (Intel Xeon).", "melt, quench and vibrations of the glass with PET-MAD, 6 runs (105 atoms): 878 to 936 s each on 4 vCPUs (Intel Xeon).", "r²SCAN relaxation of the glass in the DFT code, 6 runs (105 atoms): 92 to 231 s each on 16 vCPUs (AMD EPYC, Intel Xeon).", "levels of the glass in the DFT code, once with HSE06 and twice with dielectric-dependent PBE0, 6 runs (105 atoms): 227 to 608 s each on 16 vCPUs (AMD EPYC, Intel Xeon).", "melt and quench of the insulator on the channel with PET-MAD, 10 runs (285 atoms): 729 to 2,213 s each on 16 vCPUs (AMD EPYC, Intel Xeon).", "r²SCAN relaxation of the stack in the DFT code, 10 runs (381 atoms): 164 to 324 s each on 16 vCPUs (AMD EPYC, Intel Xeon)."]}